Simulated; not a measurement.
{"formula": "MgRh5Zn6", "space_group": "Immm", "property": "electric field gradients and quadrupole couplings", "method": {"name": "r²SCAN", "program": "dft", "known_error": "In our tests on 74 crystals, 83 quadrupole couplings of various elements lay typically 10% from the measured ones, and within 25% four times in five, though small ones can be far off."}, "notes": ["The gradients are for atoms at rest. Vzz is the tensor's principal value of largest size. A coupling is the size of eQVzz/h, for the isotope's tabulated quadrupole moment Q (Stone, IAEA, INDC(NDS)-0833, 2021). A site's number counts its element's sites in the structure's order."], "caution": "Some of these results are doubtful; see the notes after them.", "structure": {"cell": {"a": 4.238, "b": 6.079, "c": 12.7}, "sites": [["Mg", "2a", 0, 0, 0], ["Rh", "2d", 0.5, 0, 0.5], ["Rh", "4i", 0, 0, 0.3322], ["Rh", "4j", 0.5, 0, 0.1535], ["Zn", "4h", 0, 0.2283, 0.5], ["Zn", "8l", 0, 0.2611, 0.1742]], "relaxed_in": "r²SCAN", "starting_structure": "a calculated one from the Alexandria database"}, "values": {"sites": {"Mg": {"Vzz_1e21_V_per_m2": 0.95, "asymmetry": 0.69, "isotope": "25Mg", "quadrupole_coupling_size_MHz": 4.56, "highest_NQR_line_MHz": 1.27}, "Rh1": {"Vzz_1e21_V_per_m2": 4.39, "asymmetry": 0.09}, "Rh2": {"Vzz_1e21_V_per_m2": 1.01, "asymmetry": 0.18}, "Rh3": {"Vzz_1e21_V_per_m2": -1.71, "asymmetry": 0.58}, "Zn1": {"Vzz_1e21_V_per_m2": 3.02, "asymmetry": 0.43, "Vzz_axis": "along a", "isotope": "67Zn", "quadrupole_coupling_size_MHz": 8.89, "highest_NQR_line_MHz": 2.58}, "Zn2": {"Vzz_1e21_V_per_m2": 2.24, "asymmetry": 0.21, "Vzz_axis": "along its bonds to Mg and Rh", "isotope": "67Zn", "quadrupole_coupling_size_MHz": 6.61, "highest_NQR_line_MHz": 1.97}}}, "ground_state": {"method": "r²SCAN", "program": "dft", "energy_above_hull_meV_per_atom": 0, "magnetic_order": "none"}, "notes_on_the_results": {"notes": ["At Mg, Rh1, Rh2 and Rh3, a coarser mesh of k-points may change the gradient by up to a quarter, or by 0.04 × 10²¹ V/m² where it is small."]}, "run_times": {"this_property": ["r²SCAN single point with electric field gradients (12 atoms, 1,125 k-points): 17 s on 16 vCPUs (AMD EPYC).", "r²SCAN single point with electric field gradients (12 atoms, 540 k-points): 28 s on 4 vCPUs (AMD EPYC).", "Together these used 6.4 vCPU-minutes."]}}